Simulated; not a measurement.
{"formula": "Ca2LaCu2Zn2Si4", "space_group": "Immm", "property": "orbital make-up of the electronic states", "method": {"name": "r²SCAN, with Löwdin's projections of the states", "program": "our DFT code", "known_error": "In our tests on 61 crystals, our DFT code and VASP agreed within 0.05 eV on a centre and 1 point on a share nine times in ten, but another choice of orbitals often changes a share by 10 to 60% of itself, and typically moves a centre by 0.1 eV, or by 0.3 for an early metal's d and 0.7 for a metal's p."}, "notes": ["Our DFT code projects the states on free atoms' orbitals, made orthogonal by Löwdin's method, and our own script averages over energy, so counts and shares are approximate.", "A shell's centre is the mean energy of the middle 80% of its filled states, over all its element's atoms, and its marks are the means around their 10% and 90% points. Its count includes its share of the bonds, so a formally empty shell has one too.", "In our tests against measurement (in arXiv:1505.05245 and arXiv:2007.11150), r²SCAN put the d states of Zn and Cd 1.6 to 3.2 eV too high.", "Energies are from the Fermi level, and states are counted down to −12 eV, or −17 for La 5d, Zn 3d and Si 3p. A shell may have gaps between its marks, so its centre is a mean and needn't be a level. Weight in a distant band can pull a mark far out, and the centre too.", "Densities of states are of both spins, and are converged to about 5%, except beside narrow peaks and in dips. Those at the Fermi level are averaged over about 0.1 eV, so beside a steep edge they take in its tail.", "The rest of the states lies in shells that aren't named, such as most elements' outer s, or in no orbital, as between the atoms. Most metals' empty p shells aren't projected on, so their neighbours' counts and shares take in part of that weight.", "The empty d shell of Ca is projected on for the shares, and not for the counts.", "The d shells of Ca and La are wide enough to take in part of the neighbours' states, so their weight in the filled states and at the Fermi level can be too high.", "The f shell of La is empty in the free atom, so its count is mixed in from other states, and its weight in the filled states and at the Fermi level depends much on the projection."], "structure": {"cell": {"a": 4.133, "b": 4.192, "c": 24.497}, "sites": [["Ca", "4i", 0, 0, 0.1462], ["La", "2b", 0, 0.5, 0.5], ["Cu", "4i", 0, 0, 0.4048], ["Zn", "4j", 0.5, 0, 0.2504], ["Si", "4i", 0, 0, 0.3105], ["Si", "4j", 0.5, 0, 0.4503]], "relaxed_in": "r²SCAN", "starting_structure": "a calculated one from the Open Quantum Materials Database"}, "values": {"filled_shells": {"La 5d": {"electrons_per_atom": 2.3, "centre_eV": -2.51, "lower_mark_eV": -7.6, "upper_mark_eV": -0.4}, "La 4f": {"electrons_per_atom": 0.2, "centre_eV": -1.76, "lower_mark_eV": -5.1, "upper_mark_eV": -0.3}, "Cu 3d": {"electrons_per_atom": 9.7, "centre_eV": -3.47, "lower_mark_eV": -4.1, "upper_mark_eV": -2.6}, "Zn 3d": {"electrons_per_atom": 10.0, "centre_eV": -7.69, "lower_mark_eV": -8.1, "upper_mark_eV": -7.3}, "Si 3p": {"electrons_per_atom": 3.7, "centre_eV": -2.63, "lower_mark_eV": -5.9, "upper_mark_eV": -0.7}}, "states_at_the_fermi_level_per_eV_per_atom": 0.31, "mean_states_per_eV_per_atom_in_ranges_from_the_fermi_level": {"−1.5 to 0 eV": 0.47, "−0.3 to 0 eV": 0.31, "0 to 0.3 eV": 0.29, "0 to 1.5 eV": 0.29}, "shares_at_the_fermi_level_percent": {"Si 3p": 33, "La 5d": 24, "Ca 3d": 18, "Cu 3d": 5, "La 4f": 1, "Zn 3d": 1, "the rest": 18}, "states_at_the_fermi_level_per_eV_per_atom_of_its_element": {"Ca 3d": 0.31, "La 5d": 0.81, "La 4f": 0.043, "Cu 3d": 0.081, "Zn 3d": 0.01, "Si 3p": 0.28}}, "ground_state": {"method": "r²SCAN", "program": "our DFT code", "energy_above_hull_meV_per_atom": 57, "magnetic_order": "none"}, "notes_on_the_results": {"notes": ["Within 1.5 eV of the Fermi level the density of states, per eV and atom and averaged over about 0.1 eV, is highest (0.67) at −1.15 eV. Within 1.5 eV of the Fermi level it is lowest (0.17) at the upper end of that range."]}, "run_times": {"this_property": ["Our DFT code, r²SCAN single point with density of states, 2 runs (11 atoms, 9×9×9 k-mesh, 16×16×16 k-mesh for the density of states): 60 s each on 16 vCPUs (AMD EPYC).", "Of these, the runs added for the analysis of the shells (methods run: r²SCAN) used 16 vCPU-minutes.", "Of these, the runs added for the analysis of the Fermi level (methods run: r²SCAN) used 16 vCPU-minutes.", "A calculation may also rest on runs that weren't added for it."]}}